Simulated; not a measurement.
{"material": "amorphous Al₀.₅Si₀.₅O₁.₀₇N₀.₄₆ on Ga₂AsP", "family": "amorphous insulators on silicon, germanium and other cubic channels", "design": {"channel": "Ga2AsP", "host": "Si", "guest": "Al", "share": 0.5, "nitrogen": 0.3}, "what": "one periodic stack of amorphous Al₀.₅Si₀.₅O₁.₀₇N₀.₄₆ and Ga₂AsP(001), with two interfaces", "formula": "Al30Ga48As20N30O72P20Si30", "method": "A stack is periodic, with two abrupt interfaces on Ga₂AsP(001), and has no native oxide, interlayer, hydrogen or fixed charge. Both of the channel's faces end in Ga. The insulator has just enough extra anions to take the electrons of the faces' cut bonds. The channel is an unstrained, ordered cell of eight atoms, and not a random alloy. The insulator was melted and quenched between the faces by the learned potential PET-MAD, with every mass set to 25 u, under restraints that keep the channel whole, its back bonds free of anions, the anions apart and the film unpolarised. Then r²SCAN relaxed it for up to about eight steps at one k-point, with the channel's inner planes held, and lined up the two sides by the potentials at their atoms. The insulator's edges are medians over 6 cells of the glass alone, which PET-MAD quenched and r²SCAN relaxed. They are from PBE0 with 1/ε∞ of exact exchange, in one snapshot of PET-MAD's zero-point and 300 K vibrations. The channel's edges are HSE06's at r²SCAN's lattice, with the valence edge raised as spin–orbit coupling raises r²SCAN's. The code is our DFT code, but for the channel's lattice and spin–orbit shift and the glass's ε∞, which are VASP's.", "check_against_measurements": {"summary": "This method failed its check, against internal photoemission from one group on 12 channels and photoemission from seven groups on silicon. Between channels, a change in the insulator's conduction edge over the channel's valence edge was 0.68 eV off (root mean square), where 0.5 was allowed and predicting no change gives 0.70. A change of insulator was 0.69 eV off for electrons, against 0.64, and 0.87 for holes, against 0.92. Without silica, both were about twice as far off as predicting no change. Against internal photoemission, the conduction edges of insulators other than silica lay 0.5 eV too low on silicon, on average, and 0.5 eV too high on germanium. Barriers for holes were 0.7 eV too high on average, and Al₂O₃'s and HfO₂'s on silicon 0.9 to 2.3 eV too high. Nine of the alloy channels weren't compared, SiGe among them. The channel's gap, which the barrier for electrons subtracts, is unchecked, as are the density, the permittivity and the bonds.", "properties": {}}, "caveats": ["The potential feels no long-range field, and it sets where the ions near the interface end up, and so the interface's dipole. Melting eight pairs again in r²SCAN moved their mean barriers by up to 0.7 eV, and the standard errors leave that out.", "A stack has a gap if r²SCAN gives it over 0.3 eV at its one k-point. The others are averaged in, and the mean is unsound if they are the majority.", "By our own rule, a cell is partly crystallised if its cations' strongest Bragg peak is over half a perfect crystal's. Glassy ones have 0.15 to 0.4 of it, and some lie between.", "The hybrid's gaps of these glasses can miss those of real films by about 2 eV either way. Silica's is 9.9 eV against a measured 8.9 (Afanas'ev and Stesmans, 2000)."], "this_stack": {"electron_barrier_ev": 2.624, "hole_barrier_ev": 1.976, "r2scan_gap_at_one_k_point_ev": 0.02}, "mean_of_all_stacks": {"electron_barrier_ev": 2.477, "hole_barrier_ev": 2.123, "percent_with_a_gap": 90.0}, "partly_crystallised": false, "strongest_bragg_peak_of_the_cations": 0.185, "mean_atom_of_the_channel_faces": {"bonds_to_insulator_anions": 1.688, "bonds_to_insulator_cations": 0.188, "bonds_along_the_face": 0.125, "share_with_under_four_bonds": 0.25}, "largest_force_left_ev_angstrom": 0.093, "quench_ps": 13.8, "structure_from_learned_potential": {"lattice_angstrom": [[11.115, 0.0, 0.0], [0.0, 11.115, 0.0], [0.0, 0.0, 32.45]], "sites_fractional": [["Ga", 0.0844, 0.0314, 0.4377], ["Ga", 0.2826, 0.2813, 0.4222], ["Ga", 0.9535, 0.4469, 0.4144], ["Ga", 0.2753, 0.7625, 0.4285], ["Ga", 0.4698, 0.9771, 0.427], ["Ga", 0.794, 0.2901, 0.4246], ["Ga", 0.4962, 0.4931, 0.4277], ["Ga", 0.7043, 0.7308, 0.4351], ["P", 0.1301, 0.3799, 0.382], ["As", 0.3759, 0.125, 0.3809], ["P", 0.1414, 0.8823, 0.3876], ["As", 0.3761, 0.6237, 0.3827], ["P", 0.6335, 0.3772, 0.3851], ["As", 0.8968, 0.1181, 0.3929], ["P", 0.6211, 0.8756, 0.3856], ["As", 0.8718, 0.6378, 0.392], ["Ga", 0.0068, 0.2443, 0.3436], ["Ga", 0.248, 0.0039, 0.3405], ["Ga", 0.0053, 0.7558, 0.3463], ["Ga", 0.2462, 0.5062, 0.341], ["Ga", 0.5121, 0.2513, 0.343], ["Ga", 0.7507, 0.0025, 0.3466], ["Ga", 0.5059, 0.7514, 0.3425], ["Ga", 0.7477, 0.5077, 0.3439], ["P", 0.125, 0.125, 0.2997], ["As", 0.375, 0.375, 0.2997], ["P", 0.125, 0.625, 0.2997], ["As", 0.375, 0.875, 0.2997], ["P", 0.625, 0.125, 0.2997], ["As", 0.875, 0.375, 0.2997], ["P", 0.625, 0.625, 0.2997], ["As", 0.875, 0.875, 0.2997], ["Ga", 0.0044, 0.0, 0.2569], ["Ga", 0.2456, 0.25, 0.2569], ["Ga", 0.0044, 0.5, 0.2569], ["Ga", 0.2456, 0.75, 0.2569], ["Ga", 0.5044, 0.0, 0.2569], ["Ga", 0.7456, 0.25, 0.2569], ["Ga", 0.5044, 0.5, 0.2569], ["Ga", 0.7456, 0.75, 0.2569], ["P", 0.125, 0.375, 0.2141], ["As", 0.375, 0.125, 0.2141], ["P", 0.125, 0.875, 0.2141], ["As", 0.375, 0.625, 0.2141], ["P", 0.625, 0.375, 0.2141], ["As", 0.875, 0.125, 0.2141], ["P", 0.625, 0.875, 0.2141], ["As", 0.875, 0.625, 0.2141], ["Ga", 0.0044, 0.25, 0.1713], ["Ga", 0.2456, 0.0, 0.1713], ["Ga", 0.0044, 0.75, 0.1713], ["Ga", 0.2456, 0.5, 0.1713], ["Ga", 0.5044, 0.25, 0.1713], ["Ga", 0.7456, 0.0, 0.1713], ["Ga", 0.5044, 0.75, 0.1713], ["Ga", 0.7456, 0.5, 0.1713], ["P", 0.125, 0.125, 0.1284], ["As", 0.375, 0.375, 0.1284], ["P", 0.125, 0.625, 0.1284], ["As", 0.375, 0.875, 0.1284], ["P", 0.625, 0.125, 0.1284], ["As", 0.875, 0.375, 0.1284], ["P", 0.625, 0.625, 0.1284], ["As", 0.875, 0.875, 0.1284], ["Ga", 0.9932, 0.01, 0.0874], ["Ga", 0.2419, 0.2581, 0.0865], ["Ga", 0.0031, 0.4985, 0.0857], ["Ga", 0.2567, 0.7411, 0.0885], ["Ga", 0.5189, 0.9946, 0.0844], ["Ga", 0.7522, 0.243, 0.0848], ["Ga", 0.5045, 0.5052, 0.0846], ["Ga", 0.7366, 0.7555, 0.0832], ["P", 0.1189, 0.3688, 0.0389], ["As", 0.3906, 0.1368, 0.0495], ["P", 0.1293, 0.8773, 0.057], ["As", 0.3853, 0.6433, 0.0351], ["P", 0.637, 0.378, 0.0454], ["As", 0.8821, 0.1265, 0.0357], ["P", 0.6201, 0.8788, 0.0306], ["As", 0.872, 0.6268, 0.0451], ["Ga", 0.034, 0.2184, 0.9867], ["Ga", 0.2439, 0.0105, 0.0212], ["Ga", 0.015, 0.7589, 0.015], ["Ga", 0.2128, 0.5371, 0.012], ["Ga", 0.4942, 0.2793, 0.0075], ["Ga", 0.7875, 0.9734, 0.9898], ["Ga", 0.4393, 0.8134, 0.9818], ["Ga", 0.7712, 0.4829, 0.0011], ["O", 0.2154, 0.1451, 0.6118], ["O", 0.2719, 0.8556, 0.8712], ["Si", 0.7495, 0.9202, 0.5153], ["Al", 0.2932, 0.4573, 0.617], ["Al", 0.8875, 0.902, 0.6032], ["Si", 0.8692, 0.4567, 0.8147], ["O", 0.8642, 0.4816, 0.7639], ["O", 0.3664, 0.4901, 0.8001], ["O", 0.5515, 0.2489, 0.5223], ["O", 0.4803, 0.6206, 0.7028], ["Si", 0.6985, 0.2129, 0.5189], ["Si", 0.9134, 0.6026, 0.7406], ["O", 0.3293, 0.5917, 0.5859], ["Al", 0.5203, 0.7548, 0.4801], ["N", 0.0184, 0.9471, 0.573], ["O", 0.7281, 0.9762, 0.8531], ["Si", 0.9336, 0.389, 0.932], ["O", 0.9818, 0.581, 0.6934], ["O", 0.8269, 0.2721, 0.6353], ["Si", 0.7864, 0.0667, 0.89], ["Al", 0.1835, 0.1473, 0.5047], ["O", 0.1892, 0.6806, 0.4683], ["N", 0.1826, 0.2934, 0.7804], ["Si", 0.4525, 0.603, 0.8077], ["Al", 0.3355, 0.3423, 0.7855], ["Al", 0.671, 0.2868, 0.858], ["O", 0.9602, 0.8329, 0.8374], ["O", 0.384, 0.3337, 0.6], ["Al", 0.6823, 0.022, 0.5858], ["N", 0.0157, 0.6684, 0.7708], ["O", 0.5661, 0.9112, 0.6022], ["O", 0.5509, 0.1317, 0.599], ["Si", 0.0323, 0.1309, 0.8939], ["O", 0.0036, 0.7783, 0.5095], ["Al", 0.3622, 0.5173, 0.7111], ["O", 0.0809, 0.642, 0.6109], ["Si", 0.2548, 0.713, 0.8634], ["O", 0.5897, 0.5641, 0.8099], ["N", 0.4178, 0.869, 0.7058], ["O", 0.2153, 0.9686, 0.6807], ["N", 0.51, 0.1438, 0.7381], ["O", 0.4392, 0.336, 0.9613], ["O", 0.175, 0.1184, 0.9836], ["Al", 0.0461, 0.5053, 0.5786], ["Al", 0.2233, 0.7116, 0.5961], ["N", 0.5762, 0.6257, 0.4511], ["O", 0.3887, 0.0093, 0.6379], ["O", 0.0233, 0.5076, 0.9256], ["O", 0.309, 0.2398, 0.524], ["Si", 0.0921, 0.2578, 0.7405], ["Al", 0.9134, 0.0583, 0.7396], ["Al", 0.241, 0.2643, 0.5751], ["O", 0.0508, 0.3788, 0.7184], ["N", 0.3478, 0.0555, 0.9035], ["O", 0.5794, 0.3849, 0.8934], ["Si", 0.4829, 0.6619, 0.8983], ["Al", 0.1754, 0.6952, 0.769], ["O", 0.7562, 0.2504, 0.4769], ["O", 0.6305, 0.6357, 0.8863], ["Si", 0.4416, 0.6012, 0.5509], ["O", 0.1974, 0.6523, 0.9049], ["O", 0.6739, 0.544, 0.9633], ["O", 0.2302, 0.5753, 0.7392], ["N", 0.1314, 0.9878, 0.4946], ["O", 0.7481, 0.3935, 0.83], ["N", 0.6696, 0.8311, 0.4839], ["Si", 0.4439, 0.3937, 0.9154], ["Si", 0.7959, 0.3566, 0.5964], ["N", 0.868, 0.6036, 0.8357], ["Al", 0.5306, 0.2916, 0.6184], ["O", 0.0849, 0.5648, 0.531], ["O", 0.6242, 0.192, 0.8184], ["N", 0.808, 0.7079, 0.7314], ["N", 0.6742, 0.0585, 0.5293], ["Si", 0.0757, 0.6409, 0.9311], ["O", 0.4246, 0.7264, 0.524], ["O", 0.1413, 0.1796, 0.8612], ["Si", 0.3364, 0.8949, 0.6637], ["O", 0.0067, 0.9509, 0.7186], ["O", 0.1211, 0.7675, 0.6837], ["Si", 0.5131, 0.1464, 0.7914], ["Al", 0.6457, 0.7735, 0.5912], ["O", 0.1545, 0.6883, 0.8273], ["Al", 0.1304, 0.5009, 0.7015], ["O", 0.3062, 0.7981, 0.6289], ["Si", 0.4918, 0.7481, 0.7261], ["N", 0.0736, 0.9999, 0.9202], ["O", 0.1696, 0.1823, 0.4519], ["N", 0.3951, 0.3732, 0.4503], ["O", 0.3029, 0.9192, 0.9773], ["Al", 0.5281, 0.9796, 0.7305], ["O", 0.9873, 0.1795, 0.7703], ["O", 0.4091, 0.3699, 0.7342], ["O", 0.4387, 0.5407, 0.9236], ["O", 0.5089, 0.9122, 0.8601], ["O", 0.8376, 0.1238, 0.6985], ["Si", 0.7491, 0.8264, 0.7605], ["O", 0.9438, 0.8822, 0.9858], ["O", 0.9904, 0.7585, 0.9235], ["Al", 0.0762, 0.0918, 0.5899], ["Si", 0.6143, 0.9144, 0.827], ["N", 0.002, 0.2483, 0.9294], ["N", 0.4001, 0.9939, 0.5467], ["N", 0.3894, 0.2043, 0.8147], ["O", 0.816, 0.4186, 0.906], ["Si", 0.1192, 0.6907, 0.5107], ["O", 0.1166, 0.1612, 0.7061], ["O", 0.7974, 0.0358, 0.6228], ["O", 0.8868, 0.8037, 0.6476], ["Al", 0.3168, 0.1844, 0.8661], ["O", 0.5438, 0.9905, 0.7897], ["Al", 0.878, 0.9614, 0.825], ["O", 0.5479, 0.2961, 0.6711], ["Si", 0.4542, 0.251, 0.7055], ["N", 0.3889, 0.8555, 0.4608], ["Al", 0.3254, 0.868, 0.5163], ["O", 0.7757, 0.2645, 0.5575], ["O", 0.0033, 0.1171, 0.6363], ["O", 0.9824, 0.3775, 0.8302], ["N", 0.261, 0.4887, 0.6682], ["O", 0.1647, 0.4022, 0.5896], ["N", 0.4517, 0.7939, 0.925], ["N", 0.3985, 0.6632, 0.854], ["N", 0.654, 0.4123, 0.6068], ["O", 0.9005, 0.4544, 0.588], ["N", 0.9166, 0.092, 0.8617], ["O", 0.1991, 0.8437, 0.7543], ["Al", 0.4239, 0.3397, 0.5034], ["Si", 0.869, 0.1424, 0.6517], ["Si", 0.1287, 0.8839, 0.7133], ["Al", 0.507, 0.0857, 0.5151], ["O", 0.1032, 0.1936, 0.5487], ["Si", 0.4559, 0.0106, 0.5948], ["O", 0.883, 0.9671, 0.5002], ["O", 0.3393, 0.2059, 0.6814], ["O", 0.7054, 0.1813, 0.898], ["Si", 0.0119, 0.9225, 0.5208], ["Al", 0.7484, 0.7554, 0.6822], ["N", 0.8206, 0.9736, 0.9314], ["Si", 0.981, 0.6991, 0.82], ["Al", 0.2278, 0.023, 0.9404], ["Si", 0.6393, 0.5596, 0.6117], ["O", 0.8972, 0.3899, 0.9816], ["O", 0.4387, 0.7146, 0.7729], ["Si", 0.9622, 0.9036, 0.9345], ["O", 0.4363, 0.4775, 0.5276], ["O", 0.3431, 0.3271, 0.8893], ["N", 0.8226, 0.9583, 0.7722], ["Si", 0.3959, 0.9136, 0.8911], ["N", 0.6319, 0.8414, 0.7229], ["O", 0.2111, 0.7711, 0.5441], ["N", 0.5719, 0.6348, 0.5737], ["O", 0.1146, 0.6501, 0.9816], ["Al", 0.0079, 0.7012, 0.6569], ["Al", 0.0633, 0.2519, 0.8165], ["N", 0.6882, 0.6767, 0.6382], ["Al", 0.6848, 0.4999, 0.9129], ["O", 0.4976, 0.0932, 0.4636], ["Al", 0.2139, 0.1303, 0.6669], ["Al", 0.7033, 0.6469, 0.8332], ["N", 0.681, 0.7921, 0.8077], ["N", 0.7637, 0.8662, 0.5666]]}, "structure_after_r2scan": {"lattice_angstrom": [[11.115, 0.0, 0.0], [0.0, 11.115, 0.0], [0.0, 0.0, 32.45]], "sites_fractional": [["Ga", 0.0681, 0.0274, 0.4356], ["Ga", 0.2687, 0.274, 0.4217], ["Ga", 0.946, 0.4449, 0.418], ["Ga", 0.259, 0.7558, 0.4289], ["Ga", 0.4538, 0.9717, 0.4287], ["Ga", 0.7879, 0.2861, 0.4266], ["Ga", 0.4892, 0.4795, 0.4275], ["Ga", 0.6923, 0.7292, 0.4345], ["P", 0.1211, 0.3802, 0.3825], ["As", 0.37, 0.1213, 0.3809], ["P", 0.1327, 0.8781, 0.3867], ["As", 0.3694, 0.6244, 0.3827], ["P", 0.6292, 0.3714, 0.3846], ["As", 0.8888, 0.1154, 0.3925], ["P", 0.613, 0.877, 0.3865], ["As", 0.8648, 0.6354, 0.3927], ["Ga", 0.0028, 0.2422, 0.3438], ["Ga", 0.2431, 0.9991, 0.3405], ["Ga", 0.0011, 0.7515, 0.3461], ["Ga", 0.2417, 0.5002, 0.3409], ["Ga", 0.5077, 0.2467, 0.3428], ["Ga", 0.7467, 0.0001, 0.3464], ["Ga", 0.5045, 0.75, 0.3426], ["Ga", 0.7447, 0.505, 0.3442], ["P", 0.125, 0.125, 0.2997], ["As", 0.375, 0.375, 0.2997], ["P", 0.125, 0.625, 0.2997], ["As", 0.375, 0.875, 0.2997], ["P", 0.625, 0.125, 0.2997], ["As", 0.875, 0.375, 0.2997], ["P", 0.625, 0.625, 0.2997], ["As", 0.875, 0.875, 0.2997], ["Ga", 0.0044, 0.0, 0.2569], ["Ga", 0.2456, 0.25, 0.2569], ["Ga", 0.0044, 0.5, 0.2569], ["Ga", 0.2456, 0.75, 0.2569], ["Ga", 0.5044, 0.0, 0.2569], ["Ga", 0.7456, 0.25, 0.2569], ["Ga", 0.5044, 0.5, 0.2569], ["Ga", 0.7456, 0.75, 0.2569], ["P", 0.125, 0.375, 0.2141], ["As", 0.375, 0.125, 0.2141], ["P", 0.125, 0.875, 0.2141], ["As", 0.375, 0.625, 0.2141], ["P", 0.625, 0.375, 0.2141], ["As", 0.875, 0.125, 0.2141], ["P", 0.625, 0.875, 0.2141], ["As", 0.875, 0.625, 0.2141], ["Ga", 0.0044, 0.25, 0.1713], ["Ga", 0.2456, 0.0, 0.1713], ["Ga", 0.0044, 0.75, 0.1713], ["Ga", 0.2456, 0.5, 0.1713], ["Ga", 0.5044, 0.25, 0.1713], ["Ga", 0.7456, 0.0, 0.1713], ["Ga", 0.5044, 0.75, 0.1713], ["Ga", 0.7456, 0.5, 0.1713], ["P", 0.125, 0.125, 0.1284], ["As", 0.375, 0.375, 0.1284], ["P", 0.125, 0.625, 0.1284], ["As", 0.375, 0.875, 0.1284], ["P", 0.625, 0.125, 0.1284], ["As", 0.875, 0.375, 0.1284], ["P", 0.625, 0.625, 0.1284], ["As", 0.875, 0.875, 0.1284], ["Ga", 0.9941, 0.0083, 0.0873], ["Ga", 0.2428, 0.2566, 0.0863], ["Ga", 0.0039, 0.4967, 0.0855], ["Ga", 0.2566, 0.7402, 0.0885], ["Ga", 0.5193, 0.993, 0.0846], ["Ga", 0.7535, 0.2404, 0.0848], ["Ga", 0.5052, 0.5034, 0.0848], ["Ga", 0.7363, 0.7541, 0.083], ["P", 0.1168, 0.3635, 0.0384], ["As", 0.3897, 0.1333, 0.0492], ["P", 0.128, 0.8738, 0.0565], ["As", 0.3822, 0.6391, 0.0349], ["P", 0.6362, 0.3756, 0.0458], ["As", 0.8803, 0.1211, 0.035], ["P", 0.6161, 0.8732, 0.0305], ["As", 0.8701, 0.6219, 0.0449], ["Ga", 0.0309, 0.2118, 0.9859], ["Ga", 0.2429, 0.0072, 0.0207], ["Ga", 0.0127, 0.7536, 0.0152], ["Ga", 0.2114, 0.5303, 0.0113], ["Ga", 0.4946, 0.2755, 0.0078], ["Ga", 0.7821, 0.965, 0.9903], ["Ga", 0.4306, 0.8031, 0.981], ["Ga", 0.7679, 0.4786, 0.0007], ["O", 0.1822, 0.1409, 0.614], ["O", 0.2622, 0.8426, 0.8704], ["Si", 0.7292, 0.9112, 0.5164], ["Al", 0.2719, 0.4486, 0.6163], ["Al", 0.8726, 0.9095, 0.6059], ["Si", 0.86, 0.4454, 0.8136], ["O", 0.8479, 0.4738, 0.7633], ["O", 0.3537, 0.4761, 0.8005], ["O", 0.531, 0.2429, 0.5234], ["O", 0.467, 0.6086, 0.7013], ["Si", 0.6773, 0.2028, 0.519], ["Si", 0.8998, 0.5938, 0.7402], ["O", 0.3091, 0.5844, 0.5857], ["Al", 0.5029, 0.7455, 0.48], ["N", 0.9996, 0.9319, 0.5697], ["O", 0.7176, 0.9644, 0.8536], ["Si", 0.9263, 0.3806, 0.932], ["O", 0.9676, 0.5741, 0.6926], ["O", 0.8287, 0.258, 0.6333], ["Si", 0.7778, 0.055, 0.8901], ["Al", 0.1621, 0.1389, 0.5035], ["O", 0.1728, 0.6662, 0.4667], ["N", 0.174, 0.2724, 0.777], ["Si", 0.4417, 0.5883, 0.8073], ["Al", 0.3247, 0.3303, 0.7841], ["Al", 0.6626, 0.2748, 0.8581], ["O", 0.9487, 0.8205, 0.8368], ["O", 0.3604, 0.3227, 0.5995], ["Al", 0.6543, 0.0088, 0.5853], ["N", 0.0039, 0.6561, 0.7708], ["O", 0.5383, 0.8963, 0.6016], ["O", 0.5232, 0.1192, 0.597], ["Si", 0.0233, 0.1216, 0.8934], ["O", 0.9857, 0.7696, 0.5042], ["Al", 0.3489, 0.5057, 0.7101], ["O", 0.0613, 0.6357, 0.6107], ["Si", 0.2454, 0.6998, 0.8632], ["O", 0.579, 0.5488, 0.8099], ["N", 0.403, 0.8569, 0.7049], ["O", 0.1981, 0.9621, 0.6839], ["N", 0.5001, 0.131, 0.7378], ["O", 0.4366, 0.3224, 0.9607], ["O", 0.1723, 0.1129, 0.9828], ["Al", 0.0242, 0.4998, 0.5782], ["Al", 0.2025, 0.7049, 0.5952], ["N", 0.5595, 0.6219, 0.4475], ["O", 0.3634, 0.0033, 0.6385], ["O", 0.0143, 0.5005, 0.9259], ["O", 0.2859, 0.2341, 0.5238], ["Si", 0.0731, 0.2495, 0.738], ["Al", 0.8932, 0.0516, 0.7407], ["Al", 0.2144, 0.2551, 0.575], ["O", 0.038, 0.381, 0.7231], ["N", 0.3389, 0.0429, 0.9023], ["O", 0.5734, 0.3745, 0.8929], ["Si", 0.4728, 0.6488, 0.8979], ["Al", 0.1641, 0.6827, 0.7698], ["O", 0.7333, 0.2421, 0.4767], ["O", 0.6199, 0.6236, 0.8859], ["Si", 0.4238, 0.5929, 0.5518], ["O", 0.1902, 0.6408, 0.9051], ["O", 0.6689, 0.5375, 0.9629], ["O", 0.2204, 0.5671, 0.7388], ["N", 0.1072, 0.9825, 0.4917], ["O", 0.7433, 0.3756, 0.8292], ["N", 0.6517, 0.8192, 0.4847], ["Si", 0.4381, 0.3809, 0.9148], ["Si", 0.7799, 0.3438, 0.5965], ["N", 0.8558, 0.591, 0.8355], ["Al", 0.5082, 0.2793, 0.6164], ["O", 0.0616, 0.5583, 0.5303], ["O", 0.6071, 0.1822, 0.8193], ["N", 0.7963, 0.7006, 0.7311], ["N", 0.6502, 0.0491, 0.5287], ["Si", 0.069, 0.6326, 0.9316], ["O", 0.4093, 0.7176, 0.5245], ["O", 0.1315, 0.1699, 0.86], ["Si", 0.3155, 0.8862, 0.6647], ["O", 0.9968, 0.949, 0.7237], ["O", 0.1011, 0.7632, 0.6847], ["Si", 0.5014, 0.1325, 0.7909], ["Al", 0.6295, 0.7626, 0.5925], ["O", 0.1442, 0.6746, 0.8274], ["Al", 0.1173, 0.4971, 0.7017], ["O", 0.2813, 0.7944, 0.6283], ["Si", 0.4775, 0.7356, 0.7251], ["N", 0.0663, 0.9925, 0.9202], ["O", 0.1549, 0.1769, 0.4506], ["N", 0.383, 0.3656, 0.4497], ["O", 0.2978, 0.9121, 0.977], ["Al", 0.5134, 0.9659, 0.7305], ["O", 0.9724, 0.1731, 0.7692], ["O", 0.3998, 0.3599, 0.7337], ["O", 0.4299, 0.5274, 0.9234], ["O", 0.4987, 0.8987, 0.8597], ["O", 0.8168, 0.1146, 0.6994], ["Si", 0.7349, 0.8161, 0.7605], ["O", 0.9383, 0.8758, 0.9862], ["O", 0.9845, 0.7509, 0.924], ["Al", 0.0545, 0.0742, 0.589], ["Si", 0.6046, 0.9028, 0.827], ["N", 0.996, 0.2406, 0.9287], ["N", 0.373, 0.9846, 0.5472], ["N", 0.3742, 0.1898, 0.8129], ["O", 0.8084, 0.4086, 0.9058], ["Si", 0.1, 0.6814, 0.5088], ["O", 0.0786, 0.168, 0.6979], ["O", 0.7534, 0.0294, 0.6258], ["O", 0.8685, 0.8009, 0.6485], ["Al", 0.3066, 0.1711, 0.8656], ["O", 0.5325, 0.9786, 0.7897], ["Al", 0.8664, 0.9489, 0.8249], ["O", 0.5247, 0.277, 0.6688], ["Si", 0.4389, 0.2374, 0.706], ["N", 0.3729, 0.8462, 0.4612], ["Al", 0.3093, 0.8562, 0.5167], ["O", 0.7563, 0.2529, 0.5574], ["O", 0.9627, 0.0581, 0.6336], ["O", 0.9785, 0.3704, 0.8272], ["N", 0.2452, 0.4778, 0.6679], ["O", 0.1427, 0.3958, 0.5885], ["N", 0.4409, 0.7809, 0.9243], ["N", 0.3888, 0.6497, 0.8535], ["N", 0.6377, 0.398, 0.6079], ["O", 0.8788, 0.4468, 0.587], ["N", 0.9073, 0.08, 0.8614], ["O", 0.1881, 0.8314, 0.7555], ["Al", 0.4036, 0.3325, 0.5041], ["Si", 0.8425, 0.1242, 0.6519], ["Si", 0.1131, 0.8751, 0.7161], ["Al", 0.4812, 0.0807, 0.5175], ["O", 0.0823, 0.18, 0.5486], ["Si", 0.4296, 0.9971, 0.5951], ["O", 0.8598, 0.9574, 0.4992], ["O", 0.316, 0.1906, 0.6877], ["O", 0.697, 0.1698, 0.8979], ["Si", 0.991, 0.9126, 0.5179], ["Al", 0.7341, 0.747, 0.6822], ["N", 0.8139, 0.9646, 0.9316], ["Si", 0.9687, 0.6861, 0.8199], ["Al", 0.2209, 0.0147, 0.9402], ["Si", 0.6247, 0.5468, 0.6128], ["O", 0.8904, 0.381, 0.9814], ["O", 0.4277, 0.6987, 0.7721], ["Si", 0.9557, 0.8961, 0.935], ["O", 0.4178, 0.472, 0.5267], ["O", 0.3387, 0.3127, 0.8885], ["N", 0.8041, 0.95, 0.7729], ["Si", 0.3857, 0.9007, 0.8905], ["N", 0.6173, 0.8301, 0.7227], ["O", 0.1916, 0.7611, 0.5423], ["N", 0.5545, 0.6218, 0.5751], ["O", 0.1107, 0.6427, 0.9816], ["Al", 0.9895, 0.6971, 0.657], ["Al", 0.0544, 0.2405, 0.815], ["N", 0.676, 0.664, 0.6387], ["Al", 0.6776, 0.49, 0.9129], ["O", 0.4656, 0.0886, 0.4661], ["Al", 0.1959, 0.1204, 0.6681], ["Al", 0.6915, 0.6341, 0.8328], ["N", 0.6694, 0.7795, 0.8077], ["N", 0.7437, 0.8629, 0.5681]]}, "definitions": "The barrier for holes is the channel's valence edge less the insulator's, and that for electrons is the insulator's conduction edge less the channel's. By our own rule, the glass's valence edge passes over one filled level for every 20 anions, which in oxides usually puts it 0.2 to 0.7 eV under the highest, and with nitrogen can put it further. Its conduction edge passes over up to as many empty levels that are spread over fewer than ten atoms.", "run_times": ["r²SCAN and HSE06 on the channel's crystal in our DFT code (8 atoms): 49 s on 16 vCPUs (AMD EPYC).", "melt, quench and vibrations of the glass with PET-MAD, 6 runs (126 atoms): 1,967 to 2,327 s each on 4 vCPUs (Intel Xeon).", "r²SCAN relaxation of the glass in our DFT code, 6 runs (126 atoms): 115 to 253 s each on 16 vCPUs (AMD EPYC, Intel Xeon).", "levels of the glass in our DFT code, once with HSE06 and twice with dielectric-dependent PBE0, 6 runs (126 atoms): 173 to 290 s each on 16 vCPUs (AMD EPYC, Intel Xeon).", "melt and quench of the insulator on the channel with PET-MAD, 10 runs (250 atoms): 759 to 1,618 s each on 16 vCPUs (AMD EPYC, Intel Xeon).", "r²SCAN relaxation of the stack in our DFT code, 10 runs (250 atoms): 157 to 371 s each on 16 vCPUs (AMD EPYC, Intel Xeon)."]}